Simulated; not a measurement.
{"formula": "Gd5Ru2O12", "space_group": "C2/m", "property": "electronic permittivity and Born charges", "method": {"name": "HSE06 perturbation theory, with the ions held, on the structure from r²SCAN, in its magnetic order and averaged over that order's domains", "program": "dft", "known_error": "In our tests of HSE06 on 15 magnetic insulators, beside four in which it gave no value or didn't finish, the electronic permittivity was typically 6% from the measured one, and no crystal's mean error was much over 10%, except in two compounds of Eu, whose values were 20 and 51% too high, but no tested crystal had a moment on a 4d or 5d metal."}, "notes": ["The indices and the reflectance, at normal incidence, hold well below the gap and above the vibrations, and the polarisability is by Clausius and Mossotti's relation. A single permittivity is a mean over directions, and the single index and the reflectance follow from the mean electronic permittivity. The principal indices are listed lowest first, and the birefringence is their spread.", "Tensors have x along a and y in the plane of a and b, and a Born tensor is that of the atom at its site's listed position, with a row for each direction of the field. An element's sites are numbered in the structure's order.", "The structure's stability wasn't tested in HSE06.", "The remaining notes are on the crystal's structure and ground state.", "r²SCAN can choose the wrong magnetic order, or give one to a crystal that really has none."], "caution": "Some of these results are doubtful; see the notes after them.", "structure": {"cell": {"a": 12.471, "b": 5.847, "c": 7.428, "beta": 107.47}, "sites": [["Gd", "2a", 0, 0, 0], ["Gd", "4i", 0.304, 0, 0.1412], ["Gd", "4i", 0.3097, 0, 0.6697], ["Ru", "4h", 0, 0.2356, 0.5], ["O", "4i", 0.0003, 0, 0.6901], ["O", "4i", 0.4996, 0, 0.3228], ["O", "8j", 0.1538, 0.2507, 0.0756], ["O", "8j", 0.162, 0.2564, 0.5811]], "relaxed_in": "r²SCAN", "starting_structure": "a calculated one from the Open Quantum Materials Database"}, "values": {"electronic_permittivity": 5.52, "refractive_index": 2.35, "principal_refractive_indices": [2.014, 2.218, 2.755], "birefringence": 0.741, "reflectance_below_the_gap": 0.162, "electronic_polarisability_Å3_per_formula_unit": 37.1, "electronic_permittivity_tensor": [[4.84, 0, 0.25], [0, 7.59, 0], [0.25, 0, 4.14]], "born_charges_e": [{"site": "Gd1", "mean": 4.47, "tensor": [[4.91, 0, -0.01], [0, 3.58, 0], [-0.01, 0, 4.92]]}, {"site": "Gd2", "mean": 3.83, "tensor": [[3.2, 0, 0.71], [0, 4.16, 0], [0.17, 0, 4.11]]}, {"site": "Gd3", "mean": 4.1, "tensor": [[4.83, 0, -0.54], [0, 3.78, 0], [-0.16, 0, 3.7]]}, {"site": "Ru", "mean": 3.95, "tensor": [[5.31, 0, 0.84], [0, 3.9, 0], [0.96, 0, 2.64]]}, {"site": "O1", "mean": -0.88, "tensor": [[-1.07, 0, 0.6], [0, 1.13, 0], [0.57, 0, -2.71]]}, {"site": "O2", "mean": -3.03, "tensor": [[-2.1, 0, -0.01], [0, -5.37, 0], [-0.08, 0, -1.63]]}, {"site": "O3", "mean": -2.6, "tensor": [[-2.49, -0.13, -0.17], [-0.27, -2.8, -0.18], [0.03, -0.09, -2.49]]}, {"site": "O4", "mean": -2.5, "tensor": [[-3.82, 0.16, -0.62], [-0.58, -1.9, -0.15], [-0.76, 0.05, -1.8]]}]}, "ground_state": {"method": "r²SCAN", "program": "dft", "energy_above_hull_meV_per_atom": 0, "magnetic_order": "antiferromagnetic"}, "notes_on_the_results": {"notes": ["Where the gap without exact exchange is narrow or closed, as it is here, HSE06's electronic permittivity can be far off.", "The remaining notes are on the crystal's structure and ground state.", "Without a U, the gap in r²SCAN of a compound with moments on an open d shell can be several times too narrow.", "The ground state leaves out spin–orbit coupling, which is strong on Ru, and can change or remove the moments, and with them the order and any gap."]}, "run_times": {"this_property": ["HSE06 single point, with its SCF unconverged (38 atoms, 18 k-points, spin-polarised): 5.5 min on 16 vCPUs (AMD EPYC).", "HSE06 single point (38 atoms, 18 k-points, spin-polarised): 33 min on 16 vCPUs (AMD EPYC).", "HSE06 DFPT permittivity and Born charges with their ground state (38 atoms, 18 k-points, spin-polarised): 1.8 h on 32 vCPUs (AMD EPYC).", "Together these used 69 vCPU-hours."]}}